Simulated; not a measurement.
{"formula": "Sr2PdAl2", "space_group": "C2/c", "property": "optical response and colour of a metal", "method": {"name": "r²SCAN", "program": "dft", "known_error": "In our tests on 21 metals, its reflectance near 633 nm missed the measured one by 4 percentage points in the median, but by 19 to 28 in copper, TiN and AuAl₂, and in an earlier test by 38 in VN."}, "notes": ["The spectrum is that of independent particles, without local fields or spin–orbit coupling. The free electrons' damping isn't calculated, but taken as 0.1 eV. The transitions between bands are smeared by 0.1 eV, and their lifetimes, which would smooth peaks and dips, are left out.", "A reflectance is a flat surface's at normal incidence, and the colour is that of its mirror reflection in daylight. They and ε are means over polarisations. The film is free-standing and has that mean ε, and the sunlight is AM1.5G. The sphere is far smaller than the wavelength, and a value for a range is a mean over photon energy.", "The lowest plasmon is taken as the first energy at which ε₁ rises through zero with an ε₂ under 2, or under 5 if that zero is sharp. The strongest peak of energy loss can lie far higher. Over 8 eV ε₁ often grazes zero, so the plasmon can be many eV wide, and another zero could have counted. Its energy hasn't been tested against measurement."], "structure": {"cell": {"a": 9.795, "b": 7.441, "c": 7.599, "beta": 101.52}, "sites": [["Sr", "8f", 0.1952, 0.0477, 0.2943], ["Pd", "4e", 0, 0.3913, 0.25], ["Al", "8f", 0.0299, 0.3207, 0.936]], "relaxed_in": "r²SCAN", "starting_structure": "a calculated one from the Alexandria database"}, "values": {"unscreened_plasma_energy_of_free_electrons_eV": 2.66, "least_unscreened_plasma_energy_over_polarisations_eV": 2.13, "polarisation_of_plasmon_and_onset": "in the direction in which the crystal conducts best", "lowest_plasmon_eV": 10.61, "interband_onset_eV": null, "reflectance_percent": {"450 nm": 48, "550 nm": 57, "633 nm": 56, "650 nm": 56}, "permittivity_at_633_nm": {"ε1": -3.9, "ε2": 16}, "interband_ε2": {"0.5 eV": 57, "0.75 eV": 31, "1 eV": 30, "1.25 eV": 29, "1.5 eV": 20, "2 eV": 15, "3 eV": 7.9, "5 eV": 3.5}, "plasmonic_quality_−ε1/ε2_at_633_nm": 0.25, "colour_CIELAB": {"L*": 80, "a*": -3, "b*": 8, "C*": 8}, "sunlight_absorbed_by_an_opaque_piece_percent": 43, "daylight_through_a_10_nm_film_percent": 33, "width_of_hyperbolic_range_eV": 0.0, "absorption_of_a_small_sphere_in_water_um2_per_um3": {"400 to 700 nm": 24, "700 to 1350 nm": 6.5}, "mean_interband_ε2_from_800_to_2500_nm": 31}, "ground_state": {"method": "r²SCAN", "program": "dft", "energy_above_hull_meV_per_atom": 37, "magnetic_order": "none"}, "notes_on_the_results": {"notes": ["The free electrons' plasma energy is 2.66 eV (3.3 at 5° from c, 2.4 along b and 2.1 nearly perpendicular to the bc plane). The plasmon is given for light polarised in the direction in which the crystal conducts best. That polarisation's ε₁ first rises through zero at 0.88 eV, but with an ε₂ of 37 that is too damped to count as a plasmon. The lowest zero that is sharp, or has little loss, is the plasmon at 10.61 eV.", "For light polarised in the direction in which the crystal conducts best, the ε₂ of the transitions between bands is already over 1 at 0.3 eV, the lowest energy that is looked at, so no onset is given. A clear window, in which it stays under 1 just above the plasmon, is looked for only where the plasmon lies under 5 eV.", "At 633 nm, by axis, ε is −12 + 14i at 8° from c, −1.2 + 20i along b and 1.6 + 13i nearly perpendicular to the bc plane. Depending on the polarisation, the reflectance runs from 44 to 69%, a contrast of 25 points.", "The absorption of a small sphere of it in water has no strong, clear peak between 0.5 and 5 eV, but rises to 112 μm² per μm³ by 5 eV. The sphere's plasmon needs ε₁ near −3.5 and a small ε₂.", "From 0.70 eV to 2.10 eV, ε₁ is negative for one polarisation and positive for another, and that is the widest of several such stretches. But to count as hyperbolic it has to be larger in size than ε₂ in both, and no such range is 0.05 eV wide. Within that stretch it comes nearest at 0.99 eV, where ε is −8.4 + 23i at 29° from a and 10 + 27i along b."]}, "run_times": {"this_property": ["r²SCAN single point with independent-particle optics (10 atoms, 245 k-points, 151 bands, k·p interpolation between the k-points): 56 s on 16 vCPUs (AMD EPYC)."]}}